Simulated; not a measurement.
{"formula": "La2Rh4InSn3", "space_group": "P-4m2", "property": "orbital make-up of the electronic states", "method": {"name": "r²SCAN, with Löwdin's projections of the states", "program": "our DFT code", "known_error": "In our tests on 61 crystals, our DFT code and VASP agreed within 0.05 eV on a centre and 1 point on a share nine times in ten, but another choice of orbitals often changes a share by 10 to 60% of itself, and typically moves a centre by 0.1 eV, or by 0.3 for an early metal's d and 0.7 for a metal's p."}, "notes": ["Our DFT code projects the states on free atoms' orbitals, made orthogonal by Löwdin's method, and our own script averages over energy, so counts and shares are approximate.", "A shell's centre is the mean energy of the middle 80% of its filled states, over all its element's atoms, and its marks are the means around their 10% and 90% points. Its count includes its share of the bonds, so a formally empty shell has one too.", "Energies are from the Fermi level, and states are counted down to −12 eV, or −17 for La 5d, In 5s, In 5p, Sn 5s and Sn 5p. A shell may have gaps between its marks, so its centre is a mean and needn't be a level. Weight in a distant band can pull a mark far out, and the centre too.", "Densities of states are of both spins, and are converged to about 5%, except beside narrow peaks and in dips. Those at the Fermi level are averaged over about 0.1 eV, so beside a steep edge they take in its tail.", "The rest of the states lies in shells that aren't named, such as most elements' outer s, or in no orbital, as between the atoms. Most metals' empty p shells aren't projected on, so their neighbours' counts and shares take in part of that weight.", "The d shell of La is wide enough to take in part of the neighbours' states, so its weight in the filled states and at the Fermi level can be too high.", "The f shell of La is empty in the free atom, so its count is mixed in from other states, and its weight in the filled states and at the Fermi level depends much on the projection.", "These states are calculated without spin–orbit coupling, which would split In 5p and Sn 5p."], "structure": {"cell": {"a": 4.501, "c": 10.78}, "sites": [["La", "2g", 0, 0.5, 0.2471], ["Rh", "1a", 0, 0, 0], ["Rh", "1b", 0.5, 0.5, 0], ["Rh", "2g", 0, 0.5, 0.6342], ["In", "1c", 0.5, 0.5, 0.5], ["Sn", "1d", 0, 0, 0.5], ["Sn", "2g", 0, 0.5, 0.8733]], "relaxed_in": "r²SCAN", "starting_structure": "a calculated one from the Alexandria database"}, "values": {"filled_shells": {"La 5d": {"electrons_per_atom": 2.0, "centre_eV": -2.35, "lower_mark_eV": -6.6, "upper_mark_eV": -0.2}, "La 4f": {"electrons_per_atom": 0.2, "centre_eV": -1.65, "lower_mark_eV": -4.1, "upper_mark_eV": -0.2}, "Rh 4d": {"electrons_per_atom": 8.5, "centre_eV": -2.39, "lower_mark_eV": -4.0, "upper_mark_eV": -1.2}, "In 5s": {"electrons_per_atom": 1.1, "centre_eV": -5.94, "lower_mark_eV": -8.5, "upper_mark_eV": -2.1}, "In 5p": {"electrons_per_atom": 2.0, "centre_eV": -3.01, "lower_mark_eV": -7.5, "upper_mark_eV": -0.3}, "Sn 5s": {"electrons_per_atom": 1.3, "centre_eV": -7.96, "lower_mark_eV": -8.9, "upper_mark_eV": -4.0}, "Sn 5p": {"electrons_per_atom": 2.6, "centre_eV": -3.04, "lower_mark_eV": -4.9, "upper_mark_eV": -0.6}}, "states_at_the_fermi_level_per_eV_per_atom": 0.68, "mean_states_per_eV_per_atom_in_ranges_from_the_fermi_level": {"−1.5 to 0 eV": 0.6, "−0.3 to 0 eV": 0.67, "0 to 0.3 eV": 0.75, "0 to 1.5 eV": 0.57}, "shares_at_the_fermi_level_percent": {"Rh 4d": 33, "La 5d": 26, "Sn 5p": 21, "In 5p": 8, "La 4f": 3, "Sn 5s": 2, "In 5s": 1, "the rest": 6}, "states_at_the_fermi_level_per_eV_per_atom_of_its_element": {"La 5d": 0.89, "La 4f": 0.094, "Rh 4d": 0.57, "In 5s": 0.047, "In 5p": 0.56, "Sn 5s": 0.044, "Sn 5p": 0.48}}, "ground_state": {"method": "r²SCAN", "program": "our DFT code", "energy_above_hull_meV_per_atom": 7, "magnetic_order": "none"}, "notes_on_the_results": {"notes": ["Within 1.5 eV of the Fermi level the density of states, per eV and atom and averaged over about 0.1 eV, is highest (0.98) at the lower end of that range. Within 1.5 eV of the Fermi level it is lowest (0.39) at +1.00 eV."]}, "run_times": {"this_property": ["Our DFT code, r²SCAN single point with density of states (10 atoms, 256 k-points, 1,350-point k-mesh for the density of states): 39 s on 16 vCPUs (AMD EPYC)."]}}